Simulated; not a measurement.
{"formula": "RbPuCl5", "space_group": "C2/c", "property": "magnetic ground state among collinear orders", "method": {"name": "r²SCAN+U (U = 1 eV on Pu)", "program": "dft", "known_error": "Our tests don't give its error for the magnetic order of a compound of Np or Pu, and it can choose the wrong order, or give one to a crystal that really has none."}, "notes": ["The moments are spins alone, and a site's is that within a sphere whose radius is about 0.4 of its atom's shortest bond.", "A label such as Cl3 counts that element's sites, in the structure's order.", "The values with spin–orbit coupling rest on a further run, with no atom moved and the spins started along c. All the others leave it out. A small change in an actinide's spin doesn't show that the coupling matters little.", "The moments on plutonium are the spins alone, without the orbital moment, which opposes the spin and is usually as large or larger. The real moments on plutonium, and their order, may be quite different, or they may vanish."], "caution": "Some of these results are doubtful; see the notes after them.", "structure": {"cell": {"a": 12.022, "b": 8.13, "c": 10.837, "beta": 114.14}, "sites": [["Rb", "4e", 0, 0.4757, 0.25], ["Pu", "4a", 0, 0, 0], ["Cl", "4e", 0, 0.0476, 0.25], ["Cl", "8f", 0.0968, 0.2867, 0.0202], ["Cl", "8f", 0.2043, 0.1437, 0.6179]], "relaxed_in": "r²SCAN+U (U = 1 eV on Pu)", "starting_structure": "a calculated one from the Alexandria database"}, "values": {"magnetic_order": "ferromagnetic", "kind_of_order_is_decided_in_this_method": false, "net_moment_μB_per_formula_unit": 4.0, "magnetisation_T": 0.19, "site_moments_μB": {"Pu": 3.84, "Cl3": -0.03}, "with_spin_orbit": {"sizes_of_spin_moments_μB": {"Pu": 3.65}, "net_spin_moment_μB_per_formula_unit": 3.85}, "without_it_on_the_same_k_points": {"sizes_of_spin_moments_μB": {"Pu": 3.84}, "net_spin_moment_μB_per_formula_unit": 4.0}, "list_of_orders": [{"order": "parallel spins", "energy_meV_per_magnetic_atom": 0}, {"order": "spins opposed in none of the Pu–Pu pairs at 5.42 Å and 3/4 at 7.26 Å", "energy_meV_per_magnetic_atom": 0.6}, {"order": "spins opposed in none of the Pu–Pu pairs at 5.42 Å and half at 7.26 Å", "energy_meV_per_magnetic_atom": 0.8}, {"order": "spins opposed in none of the Pu–Pu pairs at 5.42 Å and all at 7.26 Å", "energy_meV_per_magnetic_atom": 1.5}, {"order": "spins opposed in all of the Pu–Pu pairs at 5.42 Å and none at 7.26 Å", "energy_meV_per_magnetic_atom": 2.4}]}, "ground_state": {"method": "r²SCAN+U", "program": "dft", "energy_above_hull_meV_per_atom": 37}, "notes_on_the_results": {"notes": ["By their coarse meshes of k-points, the list's energies can be several meV off.", "The magnetic order is undecided, since the lowest states are too close to rank with confidence. One of them has opposed spins and no net moment, and the values are for another. The pairs that Cl bridges at over 140° are Pu–Cl–Pu at 5.42 Å (164°).", "This is the lowest state found from eight collinear starts. The list's distances and energies, per Pu, are from rougher runs with fewer k-points, on the structure relaxed from parallel spins. With the full k-points, and relaxed only where that promised a gain, the best other state (spins opposed in none of the pairs at 5.42 Å and half at 7.26 Å) lies 0.2 meV per Pu higher. In the rougher runs, an opposed order at +2.7 meV per Pu has a gap in r²SCAN+U that is 0.18 eV wider than parallel spins'. The list leaves out further states, from +2.2 up.", "The electrons with a U may settle in several states, and this is the lowest that a search found in this cell."]}}